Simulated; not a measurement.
{"formula": "La2Pd2SiP", "space_group": "P-6m2", "property": "Bader charges", "method": {"name": "r²SCAN, with Bader's analysis of the density", "program": "our DFT code", "known_error": "In our tests on over 100 crystals, our DFT code's and VASP's mean charges of an element differed by 0.01 e in the median, and by about 0.3 e at most, in perchlorates, where our DFT code's match a calculation with all the electrons."}, "notes": ["Sites are numbered by element in the order of the structure's list, and are given only where an element's atoms differ by 0.05 e or more.", "A Bader charge is not an oxidation state: in a salt it's usually smaller, and in an alloy it also counts how the atoms share the space.", "Our own script averages the atoms' charges, and gives any maximum of the density on a bond between two like atoms of a non-metal or metalloid to those atoms.", "Electrons between the atoms, as in an electride, count as an atom's unless the density has a maximum there."], "structure": {"cell": {"a": 4.261, "c": 8.343}, "sites": [["La", "2g", 0, 0, 0.2449], ["Pd", "1c", "1/3", "2/3", 0], ["Pd", "1f", "2/3", "1/3", 0.5], ["Si", "1d", "1/3", "2/3", 0.5], ["P", "1e", "2/3", "1/3", 0]], "relaxed_in": "r²SCAN", "starting_structure": "a calculated one from the Open Quantum Materials Database"}, "values": {"mean_charges_e": {"La": 1.65, "Pd": -0.84, "Si": -0.56, "P": -1.04}, "charges_of_unlike_sites_e": {"Pd1": -0.6, "Pd2": -1.09}, "mean_basin_volumes_Å3": {"La": 21.5, "Pd": 22.1, "Si": 21.7, "P": 22.3}}, "ground_state": {"method": "r²SCAN", "program": "our DFT code", "energy_above_hull_meV_per_atom": 35, "magnetic_order": "none"}, "run_times": {"this_property": ["Our DFT code, r²SCAN single point with Bader charges (6 atoms, 864 k-points): 19 s on 4 vCPUs (AMD EPYC)."]}}